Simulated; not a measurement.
{"formula": "PbZrO3", "space_group": "Cm", "property": "relaxed structure and formation energy", "method": {"name": "r²SCAN", "program": "dft", "known_error": "On oxides and halides in our tests, it missed measured formation enthalpies by 0.07 eV per atom and volumes by 1% on average. Its competing phases and elements may have used one too. Put on one zero, their energies agreed within 0.13 meV per atom in nine of ten, but about one magnetic run in fifty ended in another state."}, "notes": ["DFT took every step of the relaxation. No distortion of lower symmetry was looked for, except any that an order of spins or orbitals brings, so the crystal may be unstable against one.", "The values with spin–orbit coupling rest on a further run, with no atom moved. All the others leave it out. In our tests on four compounds of Pb, formation energies lay 0.12 eV per atom below measured enthalpies on average without the coupling, and 0.03 below with it.", "The hull is built from a list of measured and predicted phases of these elements, in the same method. Most of those were relaxed by a learned potential and then loosely by DFT, which in a few left the potential's cell as it was.", "In our tests the cohesive energies of 22 transition metals missed by 0.4 eV per atom on average, and a compound carries its elements' errors in proportion.", "Without spin–orbit coupling, which lowers free atoms of Tl, Pb, Bi and Po, the cohesive energy is too high.", "A label such as Pb1 counts that element's sites, in the structure's order.", "The formation energy is relative to fcc Pb, ω-Zr (lower in r²SCAN than its usual form) and O₂ molecules.", "The gap in r²SCAN is typically 20 to 30% too narrow, by our tests.", "With spin–orbit coupling a gap in r²SCAN is usually too narrow, so it needn't be nearer the real one than the gap without."], "caution": "Some of these results are doubtful; see the notes after them.", "structure": {"cell": {"a": 8.39, "b": 8.267, "c": 4.203, "beta": 90.6}, "sites": [["Pb", "2a", 0, 0, 0], ["Pb", "2a", 0.4837, 0, 0.9485], ["Zr", "4b", 0.2133, 0.2505, 0.5209], ["O", "2a", 0.1613, 0, 0.5526], ["O", "2a", 0.7129, 0, 0.5795], ["O", "4b", 0.1873, 0.233, 0.0392], ["O", "4b", 0.4516, 0.2193, 0.5635]], "relaxed_in": "r²SCAN", "before_relaxation": {"source": "a calculated one from the Materials Project", "space_group": "Pm", "cell": {"a": 4.295, "b": 8.429, "c": 8.444, "beta": 90.53}, "sites": [["Pb", "1a", 0, 0, 0], ["Pb", "1a", 0.0064, 0, 0.4686], ["Pb", "1b", 0.0267, 0.5, 0.0169], ["Pb", "1b", 0.0889, 0.5, 0.5439], ["Zr", "2c", 0.5826, 0.2533, 0.2402], ["Zr", "2c", 0.6012, 0.2467, 0.7381], ["O", "1a", 0.6561, 0, 0.2245], ["O", "1a", 0.6731, 0, 0.7413], ["O", "1b", 0.6273, 0.5, 0.2144], ["O", "1b", 0.6443, 0.5, 0.7125], ["O", "2c", 0.1142, 0.25, 0.2295], ["O", "2c", 0.1287, 0.2728, 0.7264], ["O", "2c", 0.6473, 0.23, 0.4834], ["O", "2c", 0.661, 0.2473, 0.9842]]}}, "values": {"formation_energy_eV_per_atom": -2.707, "energy_above_hull_meV_per_atom": 38, "cohesive_energy_eV_per_atom": 6.11, "band_gap_eV": 3.09, "gap_is_direct": true, "least_direct_gap_eV": 3.09, "density_g_per_cm3": 7.89, "volume_Å3_per_atom": 14.58, "magnetic_order": "none", "formation_energy_with_spin_orbit_eV_per_atom": -2.645, "band_gap_with_spin_orbit_eV": 2.83, "least_direct_gap_with_spin_orbit_eV": 2.83, "dimensions_of_bonding": 3, "is_polar": true, "nearest_neighbours_Å": {"Zr–O": 2.02, "Pb–O": 2.33}, "neighbours": {"Pb1": "7 O at 2.33 to 2.98 Å [5 more O at 3.34 to 3.44 Å]", "Pb2": "5 O (2 at 2.44, 1 at 2.48 and 2 at 2.81 Å) [5 more O at 3.16 to 3.17 Å]", "Zr": "6 O at 2.02 to 2.22 Å [ZrO₆ octahedron, angles 80 to 101°]", "O1, O2, O3 and O4": "2 Zr at 2.02 to 2.22 Å and 2 Pb (1 at 2.33 to 2.49 and 1 at 2.68 to 2.98 Å)"}, "shortest_distances_of_other_pairs_Å": {"Pb–Zr": 3.36}, "lowest_mixture_of_other_formulas": [{"formula": "ZrO2", "space_group": "P2_1/c", "share_of_atoms": 0.6, "formation_energy_eV_per_atom": -3.742, "structure_is_from": "the Materials Project"}, {"formula": "PbO", "space_group": "P4/nmm", "share_of_atoms": 0.4, "formation_energy_eV_per_atom": -1.248, "structure_is_from": "the Materials Project"}], "energy_above_that_mixture_meV_per_atom": 38}, "measured": ["Measured on PbZrO3 (Pbam): density 8.3 g/cm³.", "Measured on ZrPbO3 (Pbam): volume 14.27 Å³/atom (100 K, diffraction).", "Measured on ZrPbO3 (Pbam): volume 14.25 Å³/atom (300 K, diffraction)."], "notes_on_the_results": {"notes": ["The crystal's relaxation began in space group Pm with 20 atoms in the primitive cell, and ended within 0.03 Å of the higher symmetry of space group Cm.", "Through its 7 O, Pb1 shares faces with 2 Zr, edges with 2 Pb and 4 Zr, and corners with 3 Pb. Through its 5 O, Pb2 shares faces with 2 Zr, edges with 2 Pb, and corners with 1 Pb (Pb–O–Pb 105°) and 4 Zr. Through its 6 O, Zr shares faces with 2 Pb, edges with 2 Pb, and corners with 2 Pb and 6 Zr (Zr–O–Zr 155 to 166°).", "Started from a learned potential's guess instead, DFT relaxes the crystal into another form, which isn't clearly lower.", "Another structure of this formula, a measured one (COD 2003071) in space group Pbam, lies 4 meV per atom below the crystal, which counts as a tie, and has nearly the same volume.", "No moments survive from a start with parallel spins.", "The band gap is direct, at the zone-boundary point k = (1, 0, 0). Here k is in the reciprocal axes of the conventional cell."]}, "run_times": {"relaxation_and_ground_state": ["The learned potential PET-MAD, first guess at the structure, which DFT may not use (20 atoms): 13 s on 4 vCPUs (Intel Xeon).", "r²SCAN single point, 4 runs: from 5 s (10 atoms, 48 k-points) to 32 s (20 atoms, 45 k-points, spin-polarised) on 4 vCPUs (AMD EPYC), summing to 61 s.", "r²SCAN single point (20 atoms, 45 k-points, spin-polarised): 11 s on 16 vCPUs (AMD EPYC).", "r²SCAN relaxation, 4 runs (20 atoms): from 15 s (144 k-points, 2 steps) to 19 s (45 k-points, 8 steps) on 16 vCPUs (AMD EPYC), summing to 67 s.", "r²SCAN relaxation, 2 runs: 9 s (10 atoms, 64 k-points, 2 steps) and 25 s (20 atoms, 20 k-points, 6 steps) on 4 vCPUs (AMD EPYC).", "r²SCAN single point with band energies, 2 runs (10 atoms, 64 k-points): 9 s (bands at 18 k-points) and 19 s (bands at 137 k-points) on 4 vCPUs (AMD EPYC).", "r²SCAN+SOC single point with band energies, 2 runs (10 atoms, 48 k-points): 7 s (bands at 9 k-points) and 14 s (with a search for the band edges over many further k-points) on 16 vCPUs (AMD EPYC).", "Together these used 35 vCPU-minutes."]}}